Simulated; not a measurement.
{"formula": "NbO2F", "space_group": "Cc", "property": "second-order optical susceptibility", "method": {"name": "r²SCAN perturbation theory to third order, for the electrons at low frequency with the ions held", "program": "The DFT code, with our own scripts for the figures over directions", "known_error": "In our tests on 17 crystals with gaps over 1.5 eV in r²SCAN, a main entry was typically 15% from the one measured with infrared light and at worst 3 times it, in NaNO₂, and small entries were far rougher."}, "notes": ["The response has local fields but no excitons, and keeps r²SCAN's own gap, which is about 2.8 eV on its k-mesh, though a mesh can miss the band edges.", "d is half of χ⁽²⁾, in Voigt's notation with x along a, y along b and z normal to both. Symmetry, and Kleinman's at low frequency, gives the entries that aren't listed, and all change sign in the inverted crystal.", "A powder's d is Kurtz and Perry's root mean square over orientations, which ignores phase matching. The largest d is a size, without its sign.", "Miller's ratio is the powder's d over the cube of the mean linear susceptibility.", "A direction in square brackets is a lattice vector's.", "The remaining notes are on the crystal's structure and ground state.", "The gap in r²SCAN is typically 20 to 30% too narrow, by our tests."], "structure": {"cell": {"a": 9.389, "b": 5.545, "c": 5.595, "beta": 125.55}, "sites": [["Nb", "4a", 0, 0.2183, 0], ["O", "4a", 0.0391, 0.0274, 0.7668], ["O", "4a", 0.2614, 0.3016, 0.2713], ["F", "4a", 0.4859, 0.0246, 0.7671]], "relaxed_in": "r²SCAN", "starting_structure": "a calculated one from the Materials Project"}, "values": {"powder_d_pm_per_V": 17.6, "largest_d_with_pump_and_harmonic_polarised_alike_pm_per_V": 35.9, "light_polarised_for_that_d": "along [101]", "d_pm_per_V": {"d11": 23.0, "d33": 13.0, "d31": 10.6, "d13": 10.5, "d32": 4.3, "d12": 4.02}, "refractive_indices_for_light_polarised": {"along b": 1.875, "along c": 2.084, "at θ = 54° from z and φ = 0° from x": 2.217}, "miller_ratio_pm_per_V": 0.51}, "ground_state": {"method": "r²SCAN", "program": "dft", "energy_above_hull_meV_per_atom": 37, "magnetic_order": "none"}, "notes_on_the_results": {"notes": ["The remaining notes are on the crystal's structure and ground state.", "The crystal lies 37 meV per atom above another structure of this formula, one from our own calculations in space group P3_121."]}, "run_times": {"this_property": ["r²SCAN DFPT Raman tensors and χ⁽²⁾ with their ground state (8 atoms, 100 k-points, further k-points of its own for the field's response): 59 s on 16 vCPUs (AMD EPYC)."]}}